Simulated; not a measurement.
{"formula": "MgGa2SnAs4", "space_group": "I-42m", "property": "point defect", "of": {"defect": "Al on Sn's site"}, "method": {"name": "HSE06 supercell at one k-point, with the atoms held where r²SCAN+rVV10 left them after a search in PBEsol, and corrected for its size", "program": "VASP 6.6.1, with our DFT code for the band gap and the permittivities, and pydefect 0.10.1 for the correction", "known_error": "Only two deep acceptors' levels were checked, which were 0.06 and 0.13 eV deeper than measured."}, "notes": ["Charges from +1 to −1 were calculated, in a supercell of 48 atoms whose images lie 10.9 Å apart. There, at one mean-value k-point, away from Γ, VASP relaxed eight defect structures with PBEsol, and then, with r²SCAN+rVV10, the best at each charge that the defect held. A relaxation stops, often at its first step in the second functional, once it is predicted to gain under 4 meV more in the first or 8 meV in the second, and that gain is counted. One that runs out of steps may have up to 50 meV left. The size correction (after Kumagai and Oba) uses a static permittivity of 13.2 to 13.4 by axis.", "Only the nearest neighbours are listed, so longer bonds may be left out.", "A shallow level's depth isn't the hybrid's own, since the model takes its mass and permittivity from the study in r²SCAN.", "The remaining notes are on the crystal's structure and ground state.", "With spin–orbit coupling a gap in r²SCAN+rVV10 is usually too narrow, so it needn't be nearer the real one than the gap without."], "caution": "The crystal's structure or ground state is in some doubt; see the notes after the results.", "structure": {"cell": {"a": 5.819, "c": 11.735}, "sites": [["Mg", "2a", 0, 0, 0], ["Ga", "4d", 0, 0.5, 0.25], ["Sn", "2b", 0, 0, 0.5], ["As", "8i", 0.2471, 0.2471, 0.1333]], "relaxed_in": "r²SCAN+rVV10", "starting_structure": "a calculated one from the Alexandria database"}, "values": {"host_band_gap_eV": 1.17, "stable_charges": [0, -1], "transition_levels": [{"charges": "0/-1", "above_valence_band_eV": 0.03, "below_conduction_band_eV": 1.14, "kind": "shallow acceptor"}]}, "ground_state": {"method": "r²SCAN+rVV10", "program": "our DFT code", "energy_above_hull_meV_per_atom": 24, "magnetic_order": "none"}, "notes_on_the_results": {"notes": ["VASP then ran HSE06 on three of the defect's structures and on the perfect cell, with the atoms held. Those are the states that were stable in r²SCAN or might become so, and the hybrid hasn't tested any other charge. The valence-band top is the perfect cell's highest level, moved by r²SCAN's step from its k-point to the true top, and the gap of 1.2 eV is HSE06's by our DFT code. These values leave out spin–orbit coupling, which narrows the ground state's gap by 0.10 eV.", "As the Fermi level rises through the gap, the defect's charge goes from 0 to −1. (0/−1) is shallow: no deeper state of its hole was found, and a hydrogen-like model with a calculated band mass of 0.36 free-electron masses binds it by roughly 0.028 eV. No positive state was found to be stable in the gap (though the crossing (+1/−1) lies only 0.05 eV inside the valence band).", "Counting from the valence-band top, the study from r²SCAN+rVV10's energies, in the same gap, has (0/−1) shallow, about 0.028 eV from the valence-band top by a hydrogen-like model.", "At a charge of −1, it has 4 As at 2.46 Å, where Sn had 4 As at 2.60 Å.", "The remaining notes are on the crystal's structure and ground state.", "At its size, the gap in r²SCAN+rVV10 is typically 20 to 40% too narrow, by our tests, and can be under half the real one."]}, "run_times": {"this_property": ["Our DFT code, r²SCAN single point, 2 runs (8 atoms): 5 s (75 k-points) and 13 s (200 k-points) on 4 vCPUs (Intel Xeon).", "Our DFT code, r²SCAN single point with band energies, 3 runs (8 atoms): from 6 s (5×5×5 k-mesh, bands at 4 k-points) to 12 s (147 k-points, bands at 70 k-points) on 4 vCPUs, summing to 28 s.", "Our DFT code, HSE06 single point with band energies (8 atoms, 75 k-points, bands at 1 k-point): 58 s on 16 vCPUs (Intel Xeon).", "Our DFT code, r²SCAN DFPT Γ-point phonons, permittivity and Born charges with their ground state (8 atoms, 147 k-points, further k-points of its own for the field's response): 62 s on 16 vCPUs (AMD EPYC).", "pydefect, finite-size charge corrections, 9 runs: 2 to 3 s each on 4 vCPUs (Intel Xeon), summing to 19 s.", "Its runs, timed or not, include those on the perfect crystal, and the semilocal search for the defect's structures."]}}